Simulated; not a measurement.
{"formula": "PdGaAl", "space_group": "I4mm", "property": "Bader charges", "method": {"name": "r²SCAN, with Bader's analysis of the density", "program": "our DFT code", "known_error": "In our tests on over 100 crystals, our DFT code's and VASP's mean charges of an element differed by 0.01 e in the median, and by about 0.3 e at most, in perchlorates, where our DFT code's match a calculation with all the electrons."}, "notes": ["A Bader charge is not an oxidation state: in a salt it's usually smaller, and in an alloy it also counts how the atoms share the space.", "Our own script averages the atoms' charges, and gives any maximum of the density on a bond between two like atoms of a non-metal or metalloid to those atoms.", "Electrons between the atoms, as in an electride, count as an atom's unless the density has a maximum there."], "structure": {"cell": {"a": 3.344, "c": 8.035}, "sites": [["Pd", "2a", 0, 0, 0], ["Ga", "2a", 0, 0, 0.3334], ["Al", "2a", 0, 0, 0.6586]], "relaxed_in": "r²SCAN", "starting_structure": "a calculated one from the Alexandria database"}, "values": {"mean_charges_e": {"Pd": -1.34, "Ga": -0.15, "Al": 1.48}, "mean_basin_volumes_Å3": {"Pd": 20.7, "Ga": 15.7, "Al": 8.5}}, "ground_state": {"method": "r²SCAN", "program": "our DFT code", "energy_above_hull_meV_per_atom": 115, "magnetic_order": "none"}, "run_times": {"this_property": ["Our DFT code, r²SCAN single point with Bader charges (3 atoms, 4,800 k-points): 46 s on 4 vCPUs (Intel Xeon)."]}}